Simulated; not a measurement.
{"formula": "MgFeP", "space_group": "P4/nmm", "property": "Bader charges", "method": {"name": "r²SCAN, with Bader's analysis of the density", "program": "our DFT code", "known_error": "In our tests on over 100 crystals, our DFT code's and VASP's mean charges of an element differed by 0.01 e in the median, and by about 0.3 e at most, in perchlorates, where our DFT code's match a calculation with all the electrons."}, "notes": ["A Bader charge is not an oxidation state: in a salt it's usually smaller, and in an alloy it also counts how the atoms share the space.", "Our own script averages the atoms' charges, and gives any maximum of the density on a bond between two like atoms of a non-metal or metalloid to those atoms.", "Electrons between the atoms, as in an electride, count as an atom's unless the density has a maximum there.", "The remaining notes are on the crystal's structure and ground state.", "r²SCAN puts the magnetic metals Cr, Fe and Co too low in energy beside many of their compounds, so one that has been made can seem unstable, most of all where that element is among its competing phases.", "In square sheets of Fe in tetrahedra, r²SCAN gives moments that are too large, and often a gap. Real crystals with such sheets are mostly metals, with smaller moments or, as in FeSe and LiFeAs, no magnetic order.", "r²SCAN can give a metal moments that are too large, or that the real one lacks, and can choose the wrong order."], "values": {"mean_charges_e": {"Mg": 1.64, "Fe": 0.27, "P": -1.91}, "mean_basin_volumes_Å3": {"Mg": 5.7, "Fe": 12.4, "P": 26.2}}, "structure": {"origin_choice": 2, "cell": {"a": 3.731, "c": 6.369}, "sites": [["Mg", "2c", 0.25, 0.25, 0.34], ["Fe", "2a", 0.75, 0.25, 0], ["P", "2c", 0.25, 0.25, 0.7498]], "relaxed_in": "r²SCAN", "starting_structure": "a calculated one from the Open Quantum Materials Database"}, "ground_state": {"method": "r²SCAN", "program": "our DFT code", "energy_above_hull_meV_per_atom": 47, "magnetic_order": "antiferromagnetic"}, "run_times": {"this_property": ["Our DFT code, r²SCAN single point with Bader charges (12 atoms, 196 k-points, spin-polarised): 21 s on 4 vCPUs (AMD EPYC)."]}}